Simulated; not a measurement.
{"formula": "Ca2Te2O7", "space_group": "Cm", "property": "Bader charges", "method": {"name": "r²SCAN, with Bader's analysis of the density", "program": "our DFT code", "known_error": "In our tests on over 100 crystals, our DFT code's and VASP's mean charges of an element differed by 0.01 e in the median, and by about 0.3 e at most, in perchlorates, where our DFT code's match a calculation with all the electrons."}, "notes": ["Sites are numbered by element in the order of the structure's list, and are given only where an element's atoms differ by 0.05 e or more.", "A Bader charge is not an oxidation state: in a salt it's usually smaller, and in an alloy it also counts how the atoms share the space.", "Our own script averages the atoms' charges, and gives any maximum of the density on a bond between two like atoms of a non-metal or metalloid to those atoms.", "The values leave out spin–orbit coupling.", "The remaining notes are on the crystal's structure and ground state.", "The gap in r²SCAN is typically 20 to 30% too narrow, by our tests."], "caution": "The crystal's structure or ground state is in some doubt; see the notes after the results.", "structure": {"cell": {"a": 7.392, "b": 8.437, "c": 5.11, "beta": 90.26}, "sites": [["Ca", "4b", 0, 0.2255, 0], ["Te", "2a", 0.2151, 0, 0.5255], ["Te", "2a", 0.7038, 0, 0.4677], ["O", "2a", 0.0991, 0, 0.2062], ["O", "2a", 0.4375, 0, 0.3232], ["O", "2a", 0.9701, 0, 0.6762], ["O", "4b", 0.2436, 0.3367, 0.2315], ["O", "4b", 0.2705, 0.1761, 0.7262]], "relaxed_in": "r²SCAN", "starting_structure": "a calculated one from the Alexandria database"}, "values": {"mean_charges_e": {"Ca": 1.64, "Te": 2.82, "O": -1.28}, "charges_of_unlike_sites_e": {"Te1": 3.3, "Te2": 2.34}, "mean_basin_volumes_Å3": {"Ca": 12.3, "Te": 14.7, "O": 15.1}}, "ground_state": {"method": "r²SCAN", "program": "our DFT code", "energy_above_hull_meV_per_atom": 64, "magnetic_order": "none"}, "notes_on_the_results": {"notes": ["The remaining notes are on the crystal's structure and ground state.", "The crystal's relaxation moved far from the starting structure."]}, "run_times": {"this_property": ["Our DFT code, r²SCAN single point with Bader charges (11 atoms, 250 k-points): 29 s on 4 vCPUs (AMD EPYC)."]}}